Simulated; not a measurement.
{"formula": "Na3ErY2S6", "space_group": "C2/m", "property": "effective masses", "method": {"name": "r²SCAN without spin–orbit coupling or phonons, as the bare bands' conductivity masses, averaged over each edge's carriers at 300 K", "program": "Our DFT code and BoltzTraP2 26.3.1", "known_error": "We have no test with 4f electrons in the core, and in our tests against HSE06 with spin–orbit coupling, r²SCAN's mean masses were 8% off for the electrons of 12 semiconductors and 13% off for the holes of nine, which were mostly too light."}, "notes": ["A carrier's mass is the harmonic mean over directions.", "The distance to the next band is the least at one k-point, among the states within 0.1 eV of the edge.", "Real 4f levels, which are left out, can lie within the gap, and then take the place of a band edge.", "Coordinates of k are in the reciprocal axes of the conventional cell.", "The remaining notes are on the crystal's structure and ground state.", "Er is calculated as trivalent, with its 4f electrons held in the core, so their moment and levels are left out. Its PAW file is pslibrary's, regenerated with an added f projector that was set by agreement with VASP.", "The gap in r²SCAN is usually too narrow, but the 4f levels that are left out, above all Pr's and Tb's, can really lie inside a wide gap, and make the real one narrower still."], "values": {"electron_mass_mₑ": 0.57, "electron_masses_by_direction_mₑ": {"along a": 0.51, "along b": 0.51, "normal to the ab plane": 0.73}, "electron_density_of_states_mass_mₑ": 1.4, "effective_density_of_conduction_states_at_300_K_per_cm3": 4.3e+19, "conduction_bottom_at": "zone-boundary point k = (0.5, 0.5, −0.5)", "distance_to_the_next_conduction_band_eV": 0.41, "hole_mass_mₑ": 1.1, "hole_masses_by_direction_mₑ": {"along a": 0.82, "along b": 0.83, "normal to the ab plane": 2.5}, "hole_density_of_states_mass_mₑ": 2.1, "effective_density_of_valence_states_at_300_K_per_cm3": 7.5e+19, "valence_top_at": "Γ", "distance_to_the_next_valence_band_eV": 0.0}, "structure": {"cell": {"a": 6.86, "b": 11.884, "c": 6.998, "beta": 109.08}, "sites": [["Na", "2a", 0, 0, 0], ["Na", "4g", 0, 0.3333, 0], ["Er", "2d", 0, 0.5, 0.5], ["Y", "4h", 0, 0.1666, 0.5], ["S", "4i", 0.2452, 0, 0.7277], ["S", "8j", 0.2413, 0.3346, 0.7278]], "relaxed_in": "r²SCAN", "starting_structure": "a calculated one from the Alexandria database"}, "ground_state": {"method": "r²SCAN", "program": "our DFT code", "energy_above_hull_meV_per_atom": 0, "magnetic_order_without_4f_moments": "none"}, "notes_on_the_results": {"notes": ["Two bands meet at the valence top, to within 5 meV."]}, "run_times": {"this_property": ["Our DFT code, r²SCAN single point with band energies, 6 runs (12 atoms, 36 k-points): from 8 s (bands at 64 k-points) to 25 s (bands at 320 k-points) on 16 vCPUs (Intel Xeon), summing to 92 s.", "BoltzTraP2, band interpolation and Boltzmann transport (12 atoms, 6 bands, 648 irreducible k-points): 40 s on 4 vCPUs (AMD EPYC).", "Together these used 27 vCPU-minutes."]}}